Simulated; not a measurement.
{"material": "amorphous Hf₆₃Y₃₇ oxide", "family": "amorphous high-κ oxides", "design": {"base": "Hf", "second": "Y", "second_percent": 37, "third": null, "third_percent": 0, "fourth": null, "fourth_percent": 0, "nitrogen": 0}, "nominal_atomic_percent": {"Hf": 22.38, "O": 64.48, "Y": 13.14}, "method": "The learned potential PET-MAD-S 1.6 cooled 6 melts of about 101 atoms (starting temperature 4300 to 4500 K) at 96 to 840 K/ps, with its pressure corrected to DFT's, to 45% of their starting temperature, and then to 300 K in a few ps. r²SCAN+rVV10 then relaxed each glass's atoms and volume at 0 K. Springs kept the hot anions from pairing. So fast a quench leaves more disorder than a real glass has, and the composition may really crystallise or unmix. VASP then calculated the cells in r²SCAN+rVV10 at one k-point, without spin. A cell counts as relaxed if no force is over 0.15 eV/Å. A learned potential proposes how the ions follow a strain or a field, and directions in which it slides are pinned. That can leave one cell's modulus a fifth too high. The moduli are Voigt's averages, an upper bound. Neighbours are counted within 1.32 times the cation's usual distance to its three nearest anions, and their means are over the cations. The mean bond length averages each kind of bond's median. The formation energy is from the elements' crystals and molecules, whose runs had their own cutoff and k-meshes, with no correction. The electrons' responses are plain r²SCAN's. The spectrum is of independent electrons on a finer mesh, with the empty bands raised by HSE06's shift. Tauc's line is fitted where α is 30,000 to 200,000 per cm, and no gap is given where it ends well below the cells' lowest transitions. The index is at 633 nm, from ε∞ in a finite field, with that spectrum's dispersion.", "check_against_measurements": {"summary": "Against measurements on dense films and bulk glasses of oxides and oxynitrides, this method's mean error, and its root-mean-square error in a change, were: density 1% low and 5% (45 cases); Young's modulus 18% low and 21% (29 cases); index 1% high and 3% (34 cases); dielectric constant κ 3% low and 37% (76 cases); Tauc gap 13% low and 23% (31 cases, and 1 with no value). Over amorphous materials of all sorts, they were 1% high and 2% for 50 bond lengths, and 1% high and 13% for 53 coordination numbers. No formation energy or thermal conductivity was compared.", "properties": {"density": {"bar": "met", "least_change_taken_as_resolved": "12%"}, "Young's modulus": {"bar": "missed, with an error in a change of 21% (23% among films), against a bar of 11% and 64% for predicting no change", "least_change_taken_as_resolved": "26%"}, "refractive index": {"bar": "missed, with an error in a change of 4.1% among films, against a bar of 3.5% and 19% for predicting no change", "least_change_taken_as_resolved": "7%"}, "dielectric constant κ": {"bar": "missed, with an error in a change of 37% (45% among films), against a bar of 15% and 90% for predicting no change", "least_change_taken_as_resolved": "57%"}, "Tauc gap": {"bar": "missed, with an error in a change of 23%, against a bar of 9% and 39% for predicting no change", "least_change_taken_as_resolved": "26%"}, "mean bond length": {"bar": "missed, with an error in a change of 2.7% among films, against a bar of 2% and 22% for predicting no change", "least_change_taken_as_resolved": "4%"}, "mean coordination number": {"bar": "missed, with an error in a change of 13% (15% among films), against a bar of 10% and 69% for predicting no change", "least_change_taken_as_resolved": "17%"}}}, "density_g_per_cm3": {"mean": 7.899, "standard_error": 0.123, "cells": 6}, "youngs_modulus_gpa": {"mean": 136.984, "standard_error": 12.633, "cells": 6}, "refractive_index": {"mean": 2.054, "standard_error": 0.016, "cells": 4}, "static_dielectric_constant": {"mean": 19.951, "standard_error": 1.187, "cells": 4}, "tauc_gap_ev": {"mean": 5.449, "standard_error": 0.022, "cells": 4}, "mean_coordination": {"mean": 6.465, "standard_error": 0.095, "cells": 6}, "mean_bond_length_angstrom": {"mean": 2.183, "standard_error": 0.005, "cells": 6}, "formation_energy_ev_per_atom": {"mean": -3.793, "standard_error": 0.014, "cells": 6}, "reuss_lower_bound_on_youngs_modulus_gpa": 120.466, "neighbours": {"Hf": {"O": {"number": 6.267, "median_distance_angstrom": 2.099}}, "O": {"Hf": {"number": 2.169, "median_distance_angstrom": 2.099}, "Y": {"number": 1.395, "median_distance_angstrom": 2.314}}, "Y": {"O": {"number": 6.8, "median_distance_angstrom": 2.314}}}, "spectrum": {"note": "Near and below the gap it includes the defect states that so fast a quench leaves.", "photon_energy_ev": [4.4, 4.9, 5.4, 5.9, 6.4, 6.9, 7.4, 7.9, 8.4], "epsilon_2": [0.0, 0.0, 0.018, 0.265, 0.939, 2.273, 3.705, 4.799, 5.337]}, "notes_on_the_results": {"remarks": ["2 of the 6 melts showed Bragg peaks at first, and ended amorphous only when cooled again, faster.", "HSE06's highest filled and lowest empty levels at Γ, which may be a defect's, lie 5.33, 5.49, 5.41, 5.33 eV apart in the cells. It puts the six levels on each side of the gap 1.09 eV further apart, on average, than r²SCAN does.", "Tauc's line is fitted to the cells' mean r²SCAN spectrum of independent electrons, raised by that much, where α is 30,000 to 200,000 cm⁻¹. α first reaches 10,000 cm⁻¹ at 5.70 eV and 100,000 cm⁻¹ at 6.35 eV.", "The cells' own indices are 2.064, 2.093, 2.036, 2.024, and those cells' mean density is 7.984 g/cm³."]}, "run_times": ["melt and quench on the learned potential PET-MAD-S 1.6 (with VASP's single points, to correct its pressure), 6 runs (96 to 104 atoms): 3,754 to 8,834 s each on 4 vCPUs (AMD EPYC, Intel Xeon).", "r²SCAN+rVV10 relaxation in VASP, 6 runs (96 to 104 atoms): 282 to 2,022 s each on 16 vCPUs (AMD EPYC, Intel Xeon).", "r²SCAN response to a field in VASP, 4 runs (96 to 104 atoms): 823 to 2,108 s each on 16 vCPUs (AMD EPYC, Intel Xeon).", "r²SCAN+rVV10 force constants in VASP, 4 runs (96 to 104 atoms): 548 to 1,080 s each on 16 vCPUs (AMD EPYC, Intel Xeon).", "r²SCAN+rVV10 elastic constants in VASP, 6 runs (96 to 104 atoms): 655 to 1,992 s each on 16 vCPUs (AMD EPYC, Intel Xeon).", "HSE06 levels in VASP, 4 runs (96 to 104 atoms): 265 to 337 s each on 16 vCPUs (AMD EPYC, Intel Xeon).", "r²SCAN optical spectrum in VASP, 4 runs (96 to 104 atoms): 811 to 2,467 s each on 16 vCPUs (AMD EPYC)."]}